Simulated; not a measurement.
{"formula": "NbV3O10", "space_group": "P-4m2", "property": "electric field gradients and quadrupole couplings", "method": {"name": "r²SCAN+rVV10", "program": "dft", "known_error": "In our tests on 74 crystals, 83 quadrupole couplings of various elements lay typically 10% from the measured ones, and within 25% four times in five, though small ones can be far off."}, "notes": ["The gradients are for atoms at rest. Vzz is the tensor's principal value of largest size. A coupling is the size of eQVzz/h, for the isotope's tabulated quadrupole moment Q (Stone, IAEA, INDC(NDS)-0833, 2021). A site's number counts its element's sites in the structure's order.", "The remaining notes are on the crystal's structure and ground state.", "The gap in r²SCAN+rVV10 is typically 20 to 30% too narrow, by our tests."], "structure": {"cell": {"a": 6.606, "c": 4.111}, "sites": [["Nb", "1a", 0, 0, 0], ["V", "1b", 0.5, 0.5, 0], ["V", "2g", 0, 0.5, 0.1527], ["O", "2g", 0, 0.5, 0.7663], ["O", "4j", 0.2278, 0, 0.7417], ["O", "4k", 0.2836, 0.5, 0.2299]], "relaxed_in": "r²SCAN+rVV10", "starting_structure": "a calculated one from the Materials Project"}, "values": {"sites": {"Nb": {"Vzz_1e21_V_per_m2": 3.61, "asymmetry": 0.0, "Vzz_axis": "along c", "isotope": "93Nb", "quadrupole_coupling_size_MHz": 27.9, "highest_NQR_line_MHz": 4.66}, "V1": {"Vzz_1e21_V_per_m2": 4.4, "asymmetry": 0.0, "isotope": "51V", "quadrupole_coupling_size_MHz": 5.54, "highest_NQR_line_MHz": 1.19}, "V2": {"Vzz_1e21_V_per_m2": -2.73, "asymmetry": 0.37, "isotope": "51V", "quadrupole_coupling_size_MHz": 3.44, "highest_NQR_line_MHz": 0.726}, "O1": {"Vzz_1e21_V_per_m2": -0.83, "asymmetry": 0.28, "isotope": "17O", "quadrupole_coupling_size_MHz": 0.512, "highest_NQR_line_MHz": 0.151}, "O2": {"Vzz_1e21_V_per_m2": 3.62, "asymmetry": 0.05, "isotope": "17O", "quadrupole_coupling_size_MHz": 2.24, "highest_NQR_line_MHz": 0.672}, "O3": {"Vzz_1e21_V_per_m2": 4.39, "asymmetry": 0.11, "isotope": "17O", "quadrupole_coupling_size_MHz": 2.72, "highest_NQR_line_MHz": 0.813}}}, "ground_state": {"method": "r²SCAN+rVV10", "program": "dft", "energy_above_hull_meV_per_atom": 94, "magnetic_order": "none"}, "notes_on_the_results": {"notes": ["By Löwdin's projections, Nb's d orbitals hold 3.07 electrons, and dxy + dx²−y² − (dxz + dyz)/2 − dz² is +0.08, with z along the axis of Vzz. These counts move charge from anions to cations, so they compare only between sites with like neighbours, and to about 0.03 electron. A positive imbalance makes Vzz more positive, but uneven p orbitals, which aren't counted, often outweigh it."]}, "run_times": {"this_property": ["r²SCAN+rVV10 single point with electric field gradients (14 atoms, 192 k-points): 16 s on 4 vCPUs (AMD EPYC).", "r²SCAN+rVV10 single point (14 atoms, 192 k-points): 22 s on 4 vCPUs (AMD EPYC).", "Together these used 2.5 vCPU-minutes."]}}